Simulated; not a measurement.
{"property": "binding of a point defect to a dislocation", "host": "C", "host_structure": "diamond-cubic", "dislocation": "Frank partial of interstitial type", "burgers_vector": "1/3⟨111⟩, 2.06 Å long", "line": "⟨110⟩", "fault_plane": "{111}", "form": "5/7 ring, with every atom fourfold (rings as seen along the line)", "defect": "interstitial He", "series": ["Interstitials at the Frank partial of interstitial type in diamond, by defect", "Interstitial He at the dislocations of diamond, by dislocation", "Interstitial He at the Frank partial of interstitial type in diamond-cubic elements, by host"], "definition": "The defect's energy in the perfect crystal less that at its best place found at the core, each over the same cell without it, so that a positive value means attraction. The defect is defined by the atoms added and removed, and may take any shape. The main value has the Fermi level at the middle of each method's own gap, and on each side the charge that HSE06 makes stable there, among those found. The cores' own bands keep their filling.", "cell": "A periodic cell of 624 atoms, 10.1 Å long along the line, has two straight dislocations of opposite sign, joined by a ribbon of extrinsic stacking fault. Each lies 13 Å from the nearest other, and the cell was strained to cancel its mean stress, except along the line. One dislocation takes the defect.", "method": "Plane-wave PAW DFT in our DFT code, at 0 K, with no vibrations or spin–orbit coupling. Every run has a cutoff of 330 eV (the middle of its fade, and below the program's default for many elements) and Gaussian smearing of 0.01 eV. r²SCAN relaxed the structures, at its own lattice. The values in HSE06 and a dielectric-dependent r²SCAN hybrid (17.3% exact exchange, which is 1/ε∞ in r²SCAN) are single points on those. Each supercell's energy follows our DFT code's search for lower electronic states, magnetic ones included. The reference is a perfect supercell of 576 atoms with the same length along the line. Forces are under 0.02 eV/Å, at the k-point (¼, ¼, ¼). Charged cells have Kumagai and Oba's correction, with r²SCAN's static permittivity (a mean of 5.8), and the two cells are aligned by the potential at the atoms farthest from the cores. A charge counts only where our own test finds its carriers bound to the defect, and not spread through the cell or along a core. A carrier that only a hybrid's own relaxation would trap is missed.", "search": "At the core the learned potential PET-MAD made 96 relaxations, from unlike hollows and other places and from random leaps. At each charge of the main search another learned potential relaxed 76 starts. DFT relaxed 21 structures: the lowest of those, and at other charges its own lowest. The perfect crystal was searched likewise, with 1 in DFT.", "known_errors": "This kind of calculation missed its small check against measurements. In Si, r²SCAN binds neutral O 44% and neutral B 90% more strongly than measured, and neutral Au 53% more weakly, though measurements average over sites. A weaker check of sites, mostly against images of nitride alloys, passed with 9 of 10: in eight cases in GaN, AlN and diamond (four from one experiment) r²SCAN puts the solute on the observed side of the core, as its size alone would, and in GaN it picks the dislocation that gathers more Al, but not the one that gathers more Mg. Binding energies in other hosts, and the charge levels, are unchecked. In 15 repeats, a cell with 1.8 times the atoms changed r²SCAN's binding by 0.025 eV (3%) on average, and by up to 0.08 eV (20%) for a charged dopant in GaAs. In 5, a longer line changed it by 0.016 eV (1%) on average. In 29 random cases, two searches from different seeds, one twice as wide and neither with exchanges of atoms, gave main values within 0.05 eV in 25. For a vacancy and an interstitial in SiC they differed by 0.6 and 0.7 eV (19 and 66%). In 6 cases the energy at some charge differed by over 0.1 eV, so the other charges and the levels are less sure. On 67 bindings in 14 semiconductors, r²SCAN in VASP differed by 0.024 eV (2%) on average, and at most by 0.18 eV (43%), for Cu in InP. That leaves out five in which VASP ended in another spin state, and those in which it gave no value. In 58 tests of r²SCAN, PBEsol and RPBE on small cells, these settings gave forces within 0.5% of those at 600 eV with the default cores.", "charge": {"at_the_core": 0, "in_the_perfect_crystal": 0}, "binding_energy_eV": {"r²SCAN": 3.21, "HSE06": 3.15, "dielectric-dependent r²SCAN hybrid": 3.26}, "agreement": "All find attraction. They span 0.11 eV, or 3% of their mean size.", "by_charge": {"+2": {"r²SCAN at the core": "8 C at 1.72–2.13 Å, 0.0 μB, but not stable while the clean core is neutral, so the core itself may hold these carriers", "r²SCAN in the perfect crystal": "not calculated"}, "+1": {"r²SCAN at the core": "6 C at 1.70–2.09 Å, 1.0 μB, but not stable while the clean core is neutral, so the core itself may hold these carriers", "r²SCAN in the perfect crystal": "not calculated"}, "0": {"r²SCAN at the core": "12 C at 1.77–2.17 Å, 0.0 μB", "r²SCAN in the perfect crystal": "10 C at 1.60–1.82 Å, 0.0 μB", "binding_eV": {"r²SCAN": 3.21, "HSE06": 3.15}}, "−1": {"r²SCAN at the core": "13 C at 1.77–2.16 Å, 1.0 μB", "r²SCAN in the perfect crystal": "not calculated"}, "−2": {"r²SCAN at the core": "11 C at 1.82–2.09 Å, 0.0 μB, but not stable while the clean core is neutral, so the core itself may hold these carriers", "r²SCAN in the perfect crystal": "not calculated"}}, "charge_levels": {"about": "Transitions between the charges that count, in eV above the perfect crystal's valence edge, so with no shallow, hydrogen-like ones. HSE06 has only the charges that r²SCAN makes stable, or nearly so, in or near its gap, at the core or in the crystal. The core's are given only within the window in which the clean core stays neutral, as judged by the clean array's bands and by opening a bond to trap two carriers. Here it's narrowed by a deeper trap, which separate runs found by relaxing a guest's charged form without the guest.", "r²SCAN": {"crystal's_gap": 4.38, "in_the_perfect_crystal": "none found", "window": [0.14, 3.3], "at_the_core": {"0/−1": 2.87}, "binding_eV_with_the_Fermi_level_at_the_window's_ends": [3.21, 3.65]}, "HSE06": {"crystal's_gap": 5.29, "in_the_perfect_crystal": "none found", "window": [0.15, 3.95], "at_the_core": {"0/−1": 3.55}, "binding_eV_with_the_Fermi_level_at_the_window's_ends": [3.15, 3.55]}}, "by_place": {"about": "r²SCAN's binding at each unlike place that it relaxed, with the charge 0 there and in the perfect crystal.", "columns": ["x from the core's middle (Å)", "y", "the clean site's volume (% over the crystal's)", "nearest atoms", "binding (eV)"], "rows": [[-0.8, 0.8, 9.5, "12 C at 1.77–2.17 Å", 3.21], [-2.0, 0.3, 10.5, "11 C at 1.76–2.17 Å", 2.63], [-0.7, 0.9, 9.4, "10 C at 1.70–2.09 Å", 2.35], [0.5, -1.7, 3.8, "10 C at 1.70–2.06 Å", 2.25], [-0.1, -1.3, 7.1, "9 C at 1.75–2.18 Å", 1.38], [-1.4, 0.7, 10.3, "2 C at 1.39–1.40 Å", 0.42]]}, "structures_in_r²SCAN": {"about": "Of the main states. Atoms are given in Å from the guest, with z along the line, and at the core y normal to {111}. The crystal's nearest neighbours are 1.54 Å apart. An interstitial's clean site is the six nearest atoms of the clean cell. A Löwdin charge depends on its basis, and suits only a comparison of the two places.", "clean_core": {"period_ang": 2.52, "in_5.03_ang_of_line": {"rings_of_3_4_5_or_7_atoms": {"5": 4, "7": 6}, "atoms_without_their_four_usual_neighbours": {}}, "shortest_and_longest_bonds_ang": {"C–C": [1.44, 1.8]}, "least_and_greatest_bond_angle_deg": [94, 130]}, "at_the_core": {"ang_from_the_core's_middle": 1.1, "side": "away from the extra half-plane (stretched)", "clean_site's_Voronoi_volume_percent_over_the_crystal's": 9.5, "electron's_potential_energy_at_the_clean_site_over_the_far_atoms'_eV": -0.15, "nearest_atoms": "12 C at 1.77–2.17 Å", "host_atoms_that_moved_over_0.3_bonds": 2, "Lowdin_charge_e": 0.08, "moment_added_to_the_cell_muB": 0.0, "atoms": ["He 0.00 0.00 0.00", "C -0.85 0.92 -1.25", "C 1.78 -0.21 -0.05", "C -0.79 0.85 1.41", "C 0.06 -1.78 0.50", "C 1.47 1.28 0.04", "C 0.05 -1.59 -1.15", "C -0.81 -1.01 1.58", "C -1.56 1.32 0.11", "C 1.35 -1.12 1.08", "C -0.99 -0.72 -1.67", "C 1.36 -1.03 -1.30", "C 0.67 1.66 -1.21", "C 0.68 1.65 1.33"]}, "in_the_perfect_crystal": {"nearest_atoms": "10 C at 1.60–1.82 Å", "host_atoms_that_moved_over_0.3_bonds": 0, "Lowdin_charge_e": 0.12, "moment_added_to_the_cell_muB": 0.0, "relaxation_volume_from_the_cell's_pressure_ang3": 4.3, "atoms": ["He 0.00 0.00 0.00", "C 0.75 -0.53 -1.30", "C 0.00 1.60 0.00", "C 0.75 -0.53 1.31", "C -1.51 -0.53 0.00", "C 0.74 1.05 -1.29", "C -0.74 -1.05 -1.29", "C -1.49 1.05 0.00", "C 0.74 1.05 1.29", "C -0.74 -1.05 1.29", "C 1.49 -1.05 0.00"]}}, "run_times": ["r²SCAN relaxation of the host alone in the dipole's cell, with a search for lower electronic states, in our DFT code (624 atoms): 456 s on 8 vCPUs (AMD EPYC).", "a search of a defect's sites and shapes, with the learned potential PET-MAD, 2 runs (576 to 624 atoms): 450 to 917 s each on 16 vCPUs (AMD EPYC).", "r²SCAN relaxation of the defect in the dipole's cell, with a search for lower electronic states, in our DFT code, 21 runs (625 atoms): 16 to 61 s each on one H100.", "relaxations with a learned potential, and not DFT, 8 runs (577 to 625 atoms): 13 to 41 s each on one shared H100.", "r²SCAN relaxation of the host after the guest has left, in the dipole's cell, with a search for lower electronic states, in our DFT code, 9 runs (624 atoms): 15 to 46 s each on one H100.", "HSE06 single point of the defect in the dipole's cell, with a search for lower electronic states, in our DFT code, 3 runs (625 atoms): 24 to 26 s each on one H100.", "HSE06 single point of the host alone in the dipole's cell, with a search for lower electronic states, in our DFT code (624 atoms): 30 s on one H200.", "r²SCAN relaxation of carriers that the clean core traps, in the dipole's cell, with a search for lower electronic states, in our DFT code, 2 runs (624 atoms): 412 to 2,054 s each on 8 vCPUs (AMD EPYC).", "dielectric-dependent r²SCAN hybrid single point of the defect in the dipole's cell, with a search for lower electronic states, in our DFT code (625 atoms): 30 s on one H100.", "dielectric-dependent r²SCAN hybrid single point of the host alone in the dipole's cell, with a search for lower electronic states, in our DFT code (624 atoms): 30 s on one H200.", "r²SCAN relaxation of the host alone in the perfect supercell, with a search for lower electronic states, in our DFT code (576 atoms): 261 s on 8 vCPUs (AMD EPYC).", "r²SCAN relaxation of the defect in the perfect supercell, with a search for lower electronic states, in our DFT code (577 atoms): 291 s on 8 vCPUs (AMD EPYC).", "HSE06 single point of the defect in the perfect supercell, with a search for lower electronic states, in our DFT code (577 atoms): 21 s on one H200.", "HSE06 single point of the host alone in the perfect supercell, with a search for lower electronic states, in our DFT code (576 atoms): 25 s on one H200.", "dielectric-dependent r²SCAN hybrid single point of the defect in the perfect supercell, with a search for lower electronic states, in our DFT code (577 atoms): 29 s on one H200.", "dielectric-dependent r²SCAN hybrid single point of the host alone in the perfect supercell, with a search for lower electronic states, in our DFT code (576 atoms): 42 s on one H200."]}